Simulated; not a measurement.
{"formula": "MgAgAl", "space_group": "Imma", "property": "plasma frequency and Fermi velocity", "method": {"name": "r²SCAN", "program": "The DFT code and BoltzTraP2 26.3.1", "known_error": "In our tests on 28 metals, its plasma frequencies missed the measured ones by 13% in the median and were mostly too high, most of all in the magnets Fe and FeSn, at 1.7 and 2.6 times the measured."}, "notes": ["BoltzTraP2 interpolated the bands from 729 irreducible k-points. The sums over the Fermi surface are at 300 K, without spin–orbit coupling. The plasma frequency is Drude's, unscreened. All electrons are taken to have one mean free path λ, which isn't calculated. Correlations that make electrons heavier are left out."], "values": {"plasma_frequency_eV": 5.46, "rms_fermi_velocity_1e5_m_per_s": 10.1, "resistivity_times_mean_free_path_1e-16_ohm_m2": 17.4, "lowest_plasma_frequency_eV": 5.36, "highest_plasma_frequency_eV": 5.64, "resistivity_times_mean_free_path_along_best_axis_1e-16_ohm_m2": 15.9, "resistivity_times_mean_free_path_along_worst_axis_1e-16_ohm_m2": 18.6}, "structure": {"cell": {"a": 5.33, "b": 5.5, "c": 7.388}, "sites": [["Mg", "4e", 0, 0.25, 0.6253], ["Ag", "4a", 0, 0, 0], ["Al", "4c", 0.25, 0.25, 0.25]], "relaxed_in": "r²SCAN", "starting_structure": "a calculated one from the Alexandria database"}, "ground_state": {"method": "r²SCAN", "program": "dft", "energy_above_hull_meV_per_atom": 15, "magnetic_order": "none"}, "notes_on_the_results": {"notes": ["The plasma frequency is 5.64 eV along b, 5.37 along a and 5.36 along c, with a root mean square of 5.46. On their own k-mesh, these sums have 0.20 states per eV and atom at the Fermi level.", "The resistivity times λ is 15.9 × 10⁻¹⁶ Ω m² along b, 17.8 along a and 18.6 along c, with a harmonic mean of 17.4.", "The remaining notes are on the crystal's structure and ground state.", "The crystal lies 15 meV per atom above another structure of this formula, one from our own calculations in space group Cmcm."]}, "run_times": {"this_property": ["r²SCAN single point with band energies (6 atoms, 432 k-points, bands at 125 k-points): 14 s on 4 vCPUs (AMD EPYC).", "r²SCAN single point with band energies, 4 runs (6 atoms, 432 k-points): from 7 s (bands at 729 k-points) to 9 s (bands at 320 k-points) on 16 vCPUs (AMD EPYC), summing to 32 s.", "BoltzTraP2, band interpolation and Boltzmann transport, 3 runs (6 atoms): from 10 s (3 bands, 308 irreducible k-points) to 14 s (4 bands, 729 irreducible k-points) on 4 vCPUs (AMD EPYC), summing to 36 s.", "Together these used 12 vCPU-minutes."]}}